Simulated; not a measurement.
{"formula": "TiPt3", "space_group": "P6_3/mmc", "property": "Raman spectrum", "method": {"name": "harmonic modes at Γ, from force constants by perturbation theory in r²SCAN", "program": "The DFT code, with our own scripts for the modes and their symmetries", "known_error": "In our tests on 8 metals, half of 23 measured Raman lines were met within 2.1%, but three were 13 to 15% off."}, "notes": ["The lines' areas aren't calculated.", "The k-points can move a metal's low modes far: in our tests a denser mesh raised one by half in one metal, and made a large imaginary one real in another.", "The values leave out spin–orbit coupling."], "caution": "Some of these results are doubtful; see the notes after them.", "values": {"lines_allowed_by_symmetry": 5, "strongest_line_cm-1": null, "strongest_line_percent_of_area": null, "strongest_line_efficiency_1e-9_per_cm_per_sr": null, "total_efficiency_1e-9_per_cm_per_sr": null, "lines": [{"frequency_cm-1": 75, "symmetry": "E2g", "kinetic_energy_and_motion": "Pt 99%"}, {"frequency_cm-1": 126, "symmetry": "E1g", "kinetic_energy_and_motion": "Pt 100%"}, {"frequency_cm-1": 142, "symmetry": "E2g", "kinetic_energy_and_motion": "Pt 92%"}, {"frequency_cm-1": 181, "symmetry": "E2g", "kinetic_energy_and_motion": "Ti 90%"}, {"frequency_cm-1": 189, "symmetry": "A1g", "kinetic_energy_and_motion": "Pt 100%"}], "optical_modes_by_where_symmetry_allows_them": {"Raman": "A1g + E1g + 3E2g", "infrared": "4A2u + 6E1u", "neither Raman nor infrared": "A1u + A2g + 2B1g + 2B1u + 4B2u + 5E2u"}}, "structure": {"cell": {"a": 5.552, "c": 9.034}, "sites": [["Ti", "2a", 0, 0, 0], ["Ti", "2c", "1/3", "2/3", 0.25], ["Pt", "6g", 0.5, 0, 0], ["Pt", "6h", 0.8332, 0.6664, 0.25]], "relaxed_in": "r²SCAN", "starting_structure": "a calculated one from the Materials Project"}, "ground_state": {"method": "r²SCAN", "program": "dft", "energy_above_hull_meV_per_atom": 0, "magnetic_order": "none"}, "notes_on_the_results": {"notes": ["In r²SCAN the crystal has no gap, so any laser would be in resonance.", "A separate calculation of its harmonic spectrum, by frozen waves, found no imaginary mode at its own wavevectors."]}, "run_times": {"this_property": ["r²SCAN DFPT Γ-point phonons with their ground state (16 atoms, 486 k-points): 94 min on 16 vCPUs (Intel Xeon)."]}}